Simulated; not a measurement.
{"formula": "Pd2Pt", "space_group": "I4/mmm", "property": "magnetocrystalline anisotropy and orbital moments", "method": {"name": "r²SCAN with spin–orbit coupling, in the projected form, by second variation, summed by tetrahedra", "program": "dft", "known_error": "On 20 ferromagnetic metals in our tests, given their measured structures and orders, it had the measured easy direction for 16 and the anisotropy constant within a factor of two for 10, but another order can reverse its sign. r²SCAN has no unique form for spins that can tilt. On 60 random magnets with small cells, in the DFT code but with smearing, older PAW data and coarser k-meshes, the spin–orbit part in its multicollinear form, which we trust less, differed from the projected form's by a median of 21%, and had the other sign for 6. In the projected form, second variation came within 10% of self-consistent runs for 56 of the 58 of those that had both."}, "notes": ["With so heavy an element, second variation can be a third off a self-consistent result.", "The anisotropy is for 0 K, and includes the dipolar energy. We haven't tested the orbital moments against measurements.", "The remaining notes are on the crystal's structure and ground state.", "The magnetic orders were compared without spin–orbit coupling, which is strong on Pt, and can change which is lowest."], "caution": "Some of these results are doubtful; see the notes after them.", "values": {"anisotropy_constant_MJ_per_m3": 0.51, "anisotropy_energy_meV_per_magnetic_atom": 0.048, "easy_axis": "c", "direction_is_clear_of_the_k_point_error": false, "spin_magnetisation_T": 0.27, "orbital_moments_μB": {"spins along c": {"Pd": 0.034, "Pt": 0.086}, "spins along a": {"Pd": 0.014, "Pt": 0.151}}}, "structure": {"cell": {"a": 2.763, "c": 11.838}, "sites": [["Pd", "4e", 0, 0, 0.3333], ["Pt", "2a", 0, 0, 0]], "relaxed_in": "r²SCAN", "starting_structure": "a calculated one from the Alexandria database"}, "ground_state": {"method": "r²SCAN", "program": "dft", "energy_above_hull_meV_per_atom": 12, "magnetic_order": "ferromagnetic"}, "notes_on_the_results": {"notes": ["Spin–orbit coupling is added to the collinear state by second variation. In r²SCAN the spin moments within atomic spheres are Pd 0.37, Pt 0.34 μB. The magnetic atoms are taken to be those of Pd and Pt.", "The easy axis comes out as c. Spins at right angles to it, along a, cost 0.048 meV per magnetic atom more, so K = 0.51 MJ/m³, to within about 0.34 from the k-points and how they are summed. K is too near its error, so which direction is easier isn't settled.", "In meV per magnetic atom, the energy along a less that along c is made of +0.106 from spin–orbit coupling in second variation with smearing, −0.057 from removing the smearing and +0.000 from the dipolar fields between the atoms (without a sample's shape). Half the change in each element's spin–orbit energy is Pd −0.036, Pt −0.006. That splits what two elements cause together equally between them, and would add up to the first part if second order were exact. Here the shares add up to −0.042, which is far from it, so they are at best a rough guide to which element causes the anisotropy.", "Orbital moments are means over a site's atoms, projected on orthogonalised (Löwdin) atomic orbitals, in second variation, and positive where parallel to the atom's spin.", "The anisotropy field 2|K|/M would be 4.8 T and the hardness 3.02, but no field, magnetic hardness or energy product is given as a value, since K's sign isn't settled.", "The dipolar part is summed over the spin density of the run without spin–orbit coupling. It leaves out each atom's field on itself, taking an atom to be all the points that lie nearest to it.", "In its projected form, r²SCAN sees the spin density only along the direction that is being tested, so a tilt of the spins away from that direction has no exchange field.", "By the DFT code's own check, second variation's spin–orbit part may be off even in sign, through terms of higher order in the coupling or too coarse a k-mesh.", "The finest k-mesh has 30,375 points. The directions' energies are summed on it by tetrahedra, which have no smearing but converge more slowly with the k-mesh. The density, the spin and orbital moments and the elements' shares have a Gaussian smearing of 0.1 eV. The PAW data and the cutoff, of 627 eV, are the defaults of the DFT code.", "The remaining notes are on the crystal's structure and ground state.", "DFT often gives a metal weak moments that the real one lacks, so this one's may not be real.", "Spin–orbit coupling takes the ground state's largest spin moment from 0.43 to 0.27 μB."]}, "run_times": {"this_property": ["r²SCAN single point (3 atoms, 1,125 k-points, spin-polarised): 8 s on 4 vCPUs (Intel Xeon).", "NumPy and SciPy, dipolar sum over the spin density: 1 s on 4 vCPUs (Intel Xeon).", "r²SCAN single point with force-theorem magnetic anisotropy, continued from the converged state, 2 runs (3 atoms, 1,125 k-points, spin-polarised): 48 s (9,000-point k-mesh for the non-self-consistent bands) and 1.7 min (30,375-point k-mesh for the non-self-consistent bands) on 4 vCPUs (Intel Xeon).", "Together these used 11 vCPU-minutes."]}}